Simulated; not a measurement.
{"formula": "ZnNiOS", "space_group": "P6_3mc", "property": "electric field gradients and quadrupole couplings", "method": {"name": "r²SCAN", "program": "our DFT code", "known_error": "In our tests on 74 crystals, none a known magnet or with a U, 83 quadrupole couplings lay typically 10% from the measured ones, but small ones can be far off, and in four salts with nearly degenerate d orbitals Fe's Mössbauer splittings were mostly 1.6 to 3 times too large."}, "notes": ["The gradients are for atoms at rest. Vzz is the tensor's principal value of largest size. A coupling is the size of eQVzz/h, for the isotope's tabulated quadrupole moment Q (Stone, IAEA, INDC(NDS)-0833, 2021).", "The gradient at Ni is less sure than the known error says. In our repeats of gradients over 0.3 × 10²¹ V/m² that passed our other checks, our DFT code's and VASP's sizes differed by over a quarter at 17 of 48 sites of Ni and 12 of 44 of Ir, against 4% of all others.", "The gradients are those of the magnetic state, whose order, uneven filling of the orbitals or slight distortion can give a site a gradient or an asymmetry that the structure's symmetry forbids. Where it makes a site's atoms differ, the largest is given. An NQR line leaves out the hyperfine field of that order, which would split it.", "The remaining notes are on the crystal's structure and ground state.", "A non-collinear magnetic order, of which none was calculated, may be lower.", "r²SCAN can choose the wrong magnetic order, or give one to a crystal that really has none."], "caution": "The crystal's structure or ground state is in some doubt; see the notes after the results.", "structure": {"cell": {"a": 3.377, "c": 11.082}, "sites": [["Zn", "2a", 0, 0, 0], ["Ni", "2b", "1/3", "2/3", 0.241], ["O", "2a", 0, 0, 0.1679], ["S", "2b", "1/3", "2/3", 0.8838]], "relaxed_in": "r²SCAN", "starting_structure": "a calculated one from the Open Quantum Materials Database"}, "values": {"sites": {"Zn": {"Vzz_1e21_V_per_m2": -9.41, "asymmetry": 0.06, "Vzz_axis": "along c (towards a neighbouring O)", "isotope": "67Zn", "quadrupole_coupling_size_MHz": 27.7, "highest_NQR_line_MHz": 8.32}, "Ni": {"Vzz_1e21_V_per_m2": -0.31, "asymmetry": 0.76, "isotope": "61Ni", "quadrupole_coupling_size_MHz": 1.21, "highest_NQR_line_MHz": 0.661}, "O": {"Vzz_1e21_V_per_m2": -0.63, "asymmetry": 0.77, "isotope": "17O", "quadrupole_coupling_size_MHz": 0.39, "highest_NQR_line_MHz": 0.107}, "S": {"Vzz_1e21_V_per_m2": 3.75, "asymmetry": 0.07, "isotope": "33S", "quadrupole_coupling_size_MHz": 6.29, "highest_NQR_line_MHz": 3.15}}}, "ground_state": {"method": "r²SCAN", "program": "our DFT code", "energy_above_hull_meV_per_atom": 264, "magnetic_order": "antiferromagnetic"}, "notes_on_the_results": {"notes": ["Among the atoms of Zn, Vzz lies along 4 different directions.", "The remaining notes are on the crystal's structure and ground state.", "In its magnetic order, a distortion strains the crystal by up to 0.2% and shifts atoms by up to 0.01 Å, which is averaged out in the structure that is given.", "Without a U, the gap in r²SCAN of a compound with moments on an open d shell can be several times too narrow."]}, "run_times": {"this_property": ["Our DFT code, r²SCAN single point with electric field gradients (32 atoms, 144 k-points, spin-polarised): 76 s on 16 vCPUs (AMD EPYC)."]}}